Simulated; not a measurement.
{"formula": "Fe2ZnAl3", "space_group": "P4/mmm", "property": "orbital make-up of the electronic states", "method": {"name": "r²SCAN, with Löwdin's projections of the states", "program": "our DFT code", "known_error": "In our tests on 61 crystals, our DFT code and VASP agreed within 0.05 eV on a centre and 1 point on a share nine times in ten, but another choice of orbitals often changes a share by 10 to 60% of itself, and typically moves a centre by 0.1 eV, or by 0.3 for an early metal's d and 0.7 for a metal's p."}, "notes": ["Our DFT code projects the states on free atoms' orbitals, made orthogonal by Löwdin's method, and our own script averages over energy, so counts and shares are approximate.", "A shell's centre is the mean energy of the middle 80% of its filled states, over all its element's atoms, and its marks are the means around their 10% and 90% points. Its count includes its share of the bonds, so a formally empty shell has one too.", "In our tests against measurement (in arXiv:1505.05245 and arXiv:2007.11150), r²SCAN put the d states of Zn and Cd 1.6 to 3.2 eV too high.", "Energies are from the Fermi level, and states are counted down to −12 eV, or −17 for Zn 3d and Al 3p. A shell may have gaps between its marks, so its centre is a mean and needn't be a level. Weight in a distant band can pull a mark far out, and the centre too.", "Densities of states are of both spins, and are converged to about 5%, except beside narrow peaks and in dips. Those at the Fermi level are averaged over about 0.1 eV, so beside a steep edge they take in its tail.", "The rest of the states lies in shells that aren't named, such as most elements' outer s, or in no orbital, as between the atoms. Most metals' empty p shells aren't projected on, so their neighbours' counts and shares take in part of that weight.", "The remaining notes are on the crystal's structure and ground state.", "r²SCAN puts the magnetic metals Cr, Fe and Co too low in energy beside many of their compounds, so one that has been made can seem unstable, most of all where that element is among its competing phases.", "r²SCAN can give a metal moments that are too large, or that the real one lacks, and can choose the wrong order."], "structure": {"cell": {"a": 2.963, "c": 8.747}, "sites": [["Fe", "2g", 0, 0, 0.3346], ["Zn", "1a", 0, 0, 0], ["Al", "1d", 0.5, 0.5, 0.5], ["Al", "2h", 0.5, 0.5, 0.1906]], "relaxed_in": "r²SCAN", "starting_structure": "a calculated one from the Alexandria database"}, "values": {"filled_shells": {"Fe 3d": {"electrons_per_atom": 7.1, "centre_eV": -1.65, "lower_mark_eV": -3.7, "upper_mark_eV": -0.4}, "Zn 3d": {"electrons_per_atom": 9.9, "centre_eV": -8.13, "lower_mark_eV": -8.5, "upper_mark_eV": -7.6}, "Al 3p": {"electrons_per_atom": 2.5, "centre_eV": -4.17, "lower_mark_eV": -8.4, "upper_mark_eV": -1.1}}, "states_at_the_fermi_level_per_eV_per_atom": 0.38, "mean_states_per_eV_per_atom_in_ranges_from_the_fermi_level": {"−1.5 to 0 eV": 0.94, "−0.3 to 0 eV": 0.54, "0 to 0.3 eV": 0.32, "0 to 1.5 eV": 0.34}, "shares_at_the_fermi_level_percent": {"Fe 3d": 61, "Al 3p": 22, "Zn 3d": 1, "the rest": 17}, "states_at_the_fermi_level_per_eV_per_atom_of_its_element": {"Fe 3d": 0.7, "Zn 3d": 0.013, "Al 3p": 0.17}}, "ground_state": {"method": "r²SCAN", "program": "our DFT code", "energy_above_hull_meV_per_atom": 81, "magnetic_order": "antiferromagnetic"}, "notes_on_the_results": {"notes": ["Within 1.5 eV of the Fermi level the density of states, per eV and atom and averaged over about 0.1 eV, is highest (1.47) at −0.75 eV. It stays above half of that from −0.97 to −0.23 eV. Within 1.5 eV of the Fermi level it is lowest (0.19) at +0.55 eV."]}, "run_times": {"this_property": ["Our DFT code, r²SCAN single point with density of states (12 atoms, 9×9×9 k-mesh, 16×16×16 k-mesh for the density of states, spin-polarised): 31 s on 16 vCPUs (AMD EPYC)."]}}